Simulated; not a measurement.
{"formula": "Fe13Ge3", "space_group": "Pm-3m", "property": "a calculation that gave no result", "of": {"calculation": "a search for hops corrected by DFT", "settings": {"ion": "Fe", "by": "interstitial", "directions": 1}}, "method": {"name": "a search for hops corrected by DFT, for the crystal as relaxed in r²SCAN", "program": "UPET 0.3.1, and the DFT code"}, "notes": ["The remaining notes are on the crystal's structure and ground state.", "r²SCAN puts the magnetic metals Cr, Fe and Co too low in energy beside many of their compounds, so one that has been made can seem unstable, most of all where that element is among its competing phases.", "r²SCAN can give a metal moments that are too large, or that the real one lacks, and can choose the wrong order."], "structure": {"cell": {"a": 5.775}, "sites": [["Fe", "1a", 0, 0, 0], ["Fe", "1b", 0.5, 0.5, 0.5], ["Fe", "3c", 0, 0.5, 0.5], ["Fe", "8g", 0.2543, 0.2543, 0.2543], ["Ge", "3d", 0.5, 0, 0]], "relaxed_in": "r²SCAN", "starting_structure": "a calculated one from the Materials Project"}, "ground_state": {"method": "r²SCAN", "program": "dft", "energy_above_hull_meV_per_atom": 31, "magnetic_order": "ferromagnetic"}, "notes_on_the_results": {"notes": ["No barrier is given for interstitial Fe, since a calculation of the supercell couldn't be completed. The search ran in the learned potential PET-OMat, in a supercell of 64 atoms that repeats every 10.0 Å, with the crystal's lattice held. The interstitial is neutral, since the crystal is a metal. As the potential relaxes it in this supercell, without DFT, the interstitial can rest in several forms. Form A is a pair of Fe atoms 2.02 Å apart that share one Fe1 site. Form B, which is 0.06 eV higher, is a pair of Fe atoms 1.97 Å apart that share one Fe4 site. Form C, which is 0.10 eV higher, is a pair of Fe atoms 2.01 Å apart that share one Fe3 site. Form D, which is 0.26 eV higher, is a pair of Fe atoms 1.97 Å apart that share one Fe4 site. In r²SCAN, form B is the lowest, and form C is 0.26 eV higher and form A is 0.54 eV higher. Energies are counted from the interstitial's lowest form, and the potential's values, in the same supercell, are in brackets. Those values, all of the potential's other figures below and the lengths of the hops come from structures that the potential relaxed and DFT didn't. The potential's figures are counted from its own lowest form, which it puts 0.06 eV below the one that is lowest in r²SCAN. The interstitial's hop calculated in r²SCAN is one from form B to form C, in which 3 atoms move together, by 1.08, 1.01 and 0.99 Å, with its saddle at 0.69 eV (0.33). DFT's steps broke off before they had settled the saddle at 0.69 eV, so that energy is only the last step's, and is no result. The potential's own energies, on structures that it relaxed and DFT didn't, give 0.33 eV in this supercell. Taken as they stand, DFT's give a path in all three directions at 0.69 eV. That figure comes from a run that broke down, so it is no result. The potential's own figures are also in doubt, since the interstitial's forms shift against each other by 0.40 eV between supercells of 64 and 256 atoms. Within one search, any second potential only recalculates the energies, with no atom moved, and its figures aren't given here."]}, "run_times": {"this_calculation": ["The learned potential PET-OMat, relaxations and nudged elastic bands for an interstitial's hops, then single points of the smaller cell in MACE-MPA-0 (65 atoms, at least 14 paths, minima and saddles relaxed again with 257 atoms): 15 min on 16 vCPUs (AMD EPYC).", "The learned potential PET-OMat, finite-difference Hessian to precondition DFT's steps, 5 runs (65 atoms): 29 to 32 s each on 4 vCPUs (Intel Xeon), summing to 2.5 min.", "r²SCAN single point, 18 runs (65 atoms, 4×4×4 k-mesh, spin-polarised): 2.4 to 12 min each on 16 vCPUs (AMD EPYC), summing to 2.2 h.", "r²SCAN single point, with its SCF unconverged, 2 runs (65 atoms, 4×4×4 k-mesh, spin-polarised): 1.8 to 3.6 h each on 16 vCPUs (AMD EPYC).", "r²SCAN single point, out of memory (65 atoms, 4×4×4 k-mesh, spin-polarised): 6 s on 32 vCPUs (AMD EPYC).", "Together these used 125 vCPU-hours."]}}